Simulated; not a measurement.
{"formula": "InCrCl6", "space_group": "C2", "property": "phonon spectrum", "method": {"name": "harmonic phonons by finite displacements in r²SCAN+U+rVV10", "program": "The DFT code for the forces and phonopy 4.13 for the dynamical matrices, with our own scripts for the force constants, their interpolation and the sums", "known_error": "In our tests of r²SCAN on magnetic insulators, mostly with a U, the highest optical frequency at Γ, without any longitudinal shift, was typically 1% from the measured one and at worst 35% (17 crystals), and the entropy, which lacks the spins' part, up to 22% too low (4). Those tests had phonopy's usual interpolation, and not this one, which hasn't been tested against measurement. It's least sure for the softest sound waves, which it can make too stiff or too soft, and so for the displacements, above all in layers, chains or molecules."}, "notes": ["The force constants are from frozen waves at 8 distinct wavevectors, on a superlattice that is at least 12 Å across.", "Its magnetic state has less symmetry than its space group, as has any distortion that comes with it, which can split modes, and where it makes two kinds of one named point, the softer is listed.", "The LO–TO splitting is from Born charges and ε∞ found by perturbation theory with PBEsol+U, on the crystal as relaxed in PBEsol+U, with a U of 2.8 eV on Cr, so the longitudinal modes and the highest frequency are less sure than the rest.", "The optical frequencies at Γ are without the shift of the longitudinal modes.", "The sums over the modes are given whether or not the crystal survives to each temperature, and leave out anharmonicity, thermal expansion and the spins' part.", "An instability between the calculated wavevectors could be missed, as could a weak one to a uniform strain.", "The Debye temperature is that of a Debye spectrum with the same mean frequency, and can lie far from the usual one, which rests on the sound waves.", "Wavevectors q are in the reciprocal axes of the conventional cell. After ≡ comes the shortest equivalent one.", "The remaining notes are on the crystal's structure and ground state.", "In our tests on five chlorides and bromides, the gap in r²SCAN with a U was up to 1.5 eV too narrow.", "r²SCAN+U+rVV10 can choose the wrong magnetic order, or give one to a crystal that really has none."], "caution": "Some of these results are doubtful; see the notes after them.", "values": {"has_imaginary_modes": false, "highest_frequency_cm-1": 367, "optical_frequencies_at_gamma_cm-1": [83, 98, 101, 130, 133, 135, 147, 176, 177, 207, 210, 238, 240, 256, 276, 279, 284, 287, 320, 324, 347], "highest_longitudinal_frequency_at_gamma_cm-1": 360, "frequencies_at_zone_boundary_cm-1": {"q = (0, 0, 1/2)": [24, 25, 51, 89, 98, 99, 132, 133, 135, 142, 177, 177, 205, 209, 239, 239, 256, 277, 278, 280, 286, 321, 324, 367], "q = (1, 0, 0) ≡ (0, 1, 0)": [36, 51, 66, 100, 102, 107, 120, 120, 130, 138, 171, 174, 214, 219, 238, 244, 255, 276, 282, 285, 297, 331, 337, 348], "q = (1/2, 1/2, 0)": [42, 52, 67, 100, 104, 108, 119, 121, 133, 136, 169, 171, 214, 221, 240, 247, 255, 279, 282, 284, 293, 326, 334, 347], "q = (1/2, 1/2, 1/2)": [45, 52, 70, 96, 101, 104, 121, 124, 131, 133, 171, 173, 211, 220, 241, 245, 253, 280, 282, 285, 288, 331, 335, 345], "q = (1, 0, 1/2) ≡ (0, 1, 1/2)": [49, 51, 73, 98, 104, 104, 119, 124, 131, 133, 169, 171, 210, 224, 243, 248, 257, 279, 281, 284, 286, 330, 334, 340]}, "dispersion_cm-1": {"(ζ, 0, 0)": {"ζ = 0": [0, 0, 0, 83, 99, 101, 133, 133, 144, 147, 177, 179, 208, 210, 240, 241, 256, 279, 284, 287, 296, 321, 342, 350], "ζ = 1/4*": [23, 33, 53, 81, 101, 103, 125, 133, 138, 148, 173, 175, 210, 215, 238, 244, 256, 279, 283, 286, 294, 322, 341, 348], "ζ = 1/2*": [46, 61, 71, 83, 99, 108, 119, 126, 131, 142, 170, 170, 211, 223, 240, 246, 256, 278, 282, 284, 292, 329, 334, 346], "ζ = 3/4*": [53, 62, 71, 90, 96, 99, 119, 127, 132, 141, 169, 172, 212, 225, 240, 245, 257, 276, 281, 284, 293, 331, 339, 342], "ζ = 1": [36, 51, 66, 100, 102, 107, 120, 120, 130, 138, 171, 174, 214, 219, 238, 244, 255, 276, 282, 285, 297, 331, 337, 348]}, "(0, ζ, 0)": {"ζ = 0": [0, 0, 0, 83, 98, 102, 130, 135, 145, 148, 176, 179, 207, 211, 238, 242, 256, 276, 283, 286, 300, 324, 344, 347], "ζ = 1/4*": [11, 18, 33, 82, 98, 103, 126, 137, 140, 150, 176, 177, 209, 212, 237, 243, 256, 276, 283, 286, 299, 325, 344, 345], "ζ = 1/2*": [24, 32, 63, 79, 98, 104, 121, 134, 137, 148, 174, 175, 213, 213, 236, 243, 257, 276, 282, 286, 298, 329, 340, 346], "ζ = 3/4*": [33, 43, 73, 88, 100, 105, 120, 127, 133, 141, 171, 174, 214, 218, 236, 244, 256, 276, 282, 285, 297, 332, 336, 347], "ζ = 1": [36, 51, 66, 100, 102, 107, 120, 120, 130, 138, 171, 174, 214, 219, 238, 244, 255, 276, 282, 285, 297, 331, 337, 348]}, "(0, 0, ζ)": {"ζ = 0": [0, 0, 0, 85, 98, 101, 130, 133, 136, 147, 176, 177, 207, 210, 238, 240, 256, 276, 279, 284, 287, 321, 324, 360], "ζ = 1/8*": [10, 10, 20, 86, 98, 101, 130, 133, 136, 146, 177, 177, 207, 209, 238, 240, 257, 277, 279, 283, 286, 321, 324, 361], "ζ = 1/4*": [17, 18, 36, 87, 98, 100, 132, 133, 136, 144, 177, 177, 207, 208, 238, 240, 257, 277, 279, 282, 286, 321, 324, 364], "ζ = 3/8*": [22, 23, 48, 88, 98, 99, 132, 133, 135, 143, 177, 177, 206, 209, 239, 240, 257, 278, 278, 280, 286, 321, 324, 366], "ζ = 1/2": [24, 25, 51, 89, 98, 99, 132, 133, 135, 142, 177, 177, 205, 209, 239, 239, 256, 277, 278, 280, 286, 321, 324, 367]}}, "density_of_states": {"bin_width_cm-1": 20, "percent_of_modes": [0, 2, 6, 4, 7, 6, 13, 3, 8, 0, 6, 5, 10, 5, 12, 0, 8, 4, 0]}, "mean_frequency_cm-1": 193, "mean_frequency_by_element_cm-1": {"In": 131, "Cr": 248, "Cl": 194}, "debye_temperature_of_the_mean_frequency_K": 370, "widest_gap_cm-1": 26, "branch_groups": [{"branches": 6, "range_cm-1": [0, 109], "kinetic_energy_percent": {"Cl": 65, "In": 27}}, {"branches": 4, "range_cm-1": [117, 150], "kinetic_energy_percent": {"Cl": 77, "In": 14}}, {"branches": 2, "range_cm-1": [168, 179], "kinetic_energy_percent": {"Cl": 77, "Cr": 16}}, {"branches": 2, "range_cm-1": [205, 227], "kinetic_energy_percent": {"Cl": 98}}, {"branches": 3, "range_cm-1": [235, 259], "kinetic_energy_percent": {"Cl": 92}}, {"branches": 4, "range_cm-1": [276, 300], "kinetic_energy_percent": {"Cl": 89}}, {"branches": 3, "range_cm-1": [320, 367], "kinetic_energy_percent": {"Cr": 56, "Cl": 41}}], "zero_point_energy_meV_per_atom": 35.9, "vibrational_free_energy_meV_per_atom": {"50 K": 35, "100 K": 31, "200 K": 14, "298 K": -14, "600 K": -143, "1000 K": -371}, "vibrational_entropy_J_per_K_mol_atoms": {"50 K": 3.7, "100 K": 10.7, "200 K": 23.0, "298 K": 31.8, "600 K": 48.4, "1000 K": 61.0}, "isochoric_heat_capacity_J_per_K_mol_atoms": {"50 K": 6.5, "100 K": 14.0, "200 K": 20.8, "298 K": 22.9, "600 K": 24.4, "1000 K": 24.7}, "isochoric_specific_heat_at_298_K_J_per_g_K": 0.483, "mean_on_site_force_constant_N_per_m": {"In": 169, "Cr": 226, "Cl": 93}, "rms_displacement_along_one_axis_at_298_K_Å": {"In": 0.121, "Cr": 0.112, "Cl": 0.134}, "rms_displacement_along_one_axis_at_0_K_Å": {"In": 0.042, "Cr": 0.045, "Cl": 0.058}, "rms_displacement_by_axis_at_298_K_Å": {"In": {"a": 0.11, "b": 0.108, "c": 0.139}, "Cr": {"a": 0.105, "b": 0.104, "c": 0.122}, "Cl": {"a": 0.131, "b": 0.13, "c": 0.139}}}, "structure": {"cell": {"a": 6.217, "b": 10.75, "c": 6.172, "beta": 109.23}, "sites": [["In", "2a", 0, 0, 0], ["Cr", "2a", 0, 0.6671, 0], ["Cl", "4c", 0.2234, 0.8236, 0.2393], ["Cl", "4c", 0.2325, 0.663, 0.7657], ["Cl", "4c", 0.2379, 0.5148, 0.2372]], "relaxed_in": "r²SCAN+U+rVV10 (U = 1 eV on Cr)", "starting_structure": "a calculated one from the Open Quantum Materials Database"}, "ground_state": {"method": "r²SCAN+U+rVV10", "program": "dft", "energy_above_hull_meV_per_atom": 7, "magnetic_order": "antiferromagnetic"}, "notes_on_the_results": {"notes": ["For the interpolation, each force constant, apart from the dipoles' part, which is summed by Ewald's method, is shared among its pair's periodic images, with weights that fall as the seventh power of their distance, and the shares are then adjusted to meet Born and Huang's conditions of rotational invariance and zero stress. That leaves the modes at the superlattice's own wavevectors as they were calculated.", "The zone's boundary is listed only where a wave doubles the cell. The softest mode there has 55% of its kinetic energy on Cl, 32% on In and 14% on Cr, and moves the atoms mostly along b.", "The displacements are rough, since they rest on long waves that slide layers, chains or molecules past one another.", "The forces are those of its calculated antiferromagnetic order at 0 K.", "The dispersion's lines are in the reciprocal axes of the conventional cell, and run from Γ up to the wave that doubles the primitive cell. A point with * is interpolated, which is least sure for the lowest branches, and can make a real mode imaginary, or an imaginary one real. At ζ = 0 the longitudinal modes have their shift for that direction. The moments make some equivalent directions unlike. Each line is only one of those, and its indices don't say which."]}, "run_times": {"this_property": ["r²SCAN+U+rVV10 single point, 226 runs (spin-polarised): from 14 s (16 atoms, 72 k-points) to 3.2 min (32 atoms, 36 k-points) on 16 vCPUs, summing to 4.2 h.", "PBEsol+U single point (16 atoms, 30 k-points, spin-polarised): 48 s on 4 vCPUs (Intel Xeon).", "PBEsol+U relaxation, 3 runs (16 atoms, spin-polarised): from 8 s (24 k-points, 2 steps) to 47 s (30 k-points, 9 steps) on 16 vCPUs, summing to 68 s.", "PBEsol+U single point with band energies, 2 runs (16 atoms, 108 k-points, spin-polarised): 18 s (bands at 69 k-points) and 29 s (bands at 108 k-points) on 16 vCPUs (AMD EPYC).", "PBEsol+U DFPT permittivity and Born charges with their ground state (16 atoms, 40 k-points, further k-points of its own for the field's response, spin-polarised): 27 s on 16 vCPUs (AMD EPYC).", "phonopy, phonon spectrum and thermal properties from given force constants (8 atoms): 3 s on 4 vCPUs (AMD EPYC).", "phonopy, phonon spectrum and thermal properties from given force constants (8 atoms): 14 s on 1 vCPU (Intel Xeon).", "phonopy, phonon density of states from given force constants (8 atoms): 6 s on 1 vCPU (Intel Xeon).", "phonopy, phonon dispersion from given force constants (8 atoms): 1 s on 1 vCPU (Intel Xeon).", "Together these used 68 vCPU-hours."]}}